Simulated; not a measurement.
{"material": "amorphous HfAl₂O₅", "defect": "W in place of Hf", "method": "These results are calculated by density functional theory, in the hybrid HSE06 unless a key names another functional. The film is modelled by 6 periodic cells, with no surface, which were chosen from 8 for a low energy and a wide gap. First the learned potential PET-MAD-S 1.6 quenched them from the melt at about 70 K/ps, with springs to keep hot anions from pairing. r²SCAN then aged each by keeping whichever of over 100 local disturbances lowered it, and r²SCAN+rVV10 relaxed it to zero stress. Plain r²SCAN then relaxed its atoms once more. Each site is a random Hf atom of a cell. The film only relaxes about the defect, and isn't melted or annealed with it, so an impurity that was there during growth may be bonded otherwise. Our plane-wave PAW DFT code relaxed each charge at fixed volume and spin, first in r²SCAN (500 eV) from distorted starts and from the neighbouring charges' structures, and then in HSE06 (450 eV) from the best of those, at the k-point (¼, ¼, ¼), with Γ too for the band edges. Spin–orbit coupling and zero-point motion are left out. Charged cells have Kumagai and Oba's correction, and vertical levels that of Gake et al., both in our own code, with the film's dielectric constants from perturbation theory in r²SCAN, at Γ in one to three of its cells.", "known_error": "In our tests, mostly on vacancies, H and main-group guests in oxides and nitrides, a site's thermodynamic level in HSE06 moved by 0.05 eV in VASP at the same structures (root mean square), by 0.2 in a cell four times as large, and by 0.2 with 60% more starts, which moved a mean of six sites by 0.1. Most hardly moved, and a few by 1 eV or more. Those starts moved HSE06's vertical levels by 0.4 eV, and formation energies in both HSE06 and r²SCAN by 0.2, apart from two sites in Si₃N₄. Where we compared them, HSE06's gaps of such cells lay from about 1.5 eV under measured ones (SiO₂ and AlN) to about 1 over (Nb₂O₅), so whether a level near an edge is in a real film's gap isn't settled.", "check_against_measurements": "In HSE06, eleven vertical levels in amorphous oxides were 0.9 eV from measured absorption, photoemission and detrapping energies (root mean square), which misses our bar of 0.6, though an absorption also has the attraction that these leave out. The error in a change was 1.2 eV, against 2.1 for predicting none. HSE06's thermodynamic levels in two silicate glasses failed against redox potentials in melts: under 80% of pairs were in order, and changes were worse than predicting none. A melt compensates each charge and these cells don't, and the errors follow the defect's charge, by about 1 eV for each unit.", "definitions": "A level is the Fermi level at which two relaxed charges are equal in energy, whatever barrier lies between them. A vertical level keeps the atoms of its first charge, and has no attraction between electron and hole. Each method's edges are its own highest filled and lowest empty levels of the same cell with nothing added. They can be tail states, and they and the film's own traps can lie on the miscoordinated atoms that a fast quench leaves. U is the level at which a charge gains an electron less that at which it loses one. It is given only at sites where every carrier is on or beside the defect, and the spin on the W changes in both steps with no bond between anions made or broken, so its mean needn't be the difference of the mean levels. A carrier counts as spread if under about half of it lies in a sphere of 15 atoms' volume. So small a cell can't hold a shallow, hydrogen-like state. A state with no unpaired electron is spin-restricted. Each method has its own state of each charge, which is the lowest that it found, except that one with a spread carrier has to be 0.7 eV lower to count, and one with a carrier trapped elsewhere 0.5 eV. Charges that weren't tried can be lower, as the film itself can trap further carriers. A bond is any contact within 0.45 Å of the covalent radii's sum that no third atom bridges at over 80°. Formation energies have the Fermi level at the method's own valence edge, and exchange atoms with bcc W and hcp Hf. They leave out what the glass itself gained, where undoing the defect shows a gain. If the W held all the change, its formal valence would be the charge plus 4. An atom's spin or share is that in its Voronoi cell.", "charges_tried": ["+2", "+1", "0", "−1"], "site": "4 of 6", "place_angstrom": [10.69, 8.16, 0.79], "bonds_of_the_Hf_that_was_there_in_r2scan": "O at 2.00, O at 2.03, O at 2.05, O at 2.06, O at 2.11, O at 2.23 Å", "the_host_cells_atoms_by_number_of_bonds_in_r2scan": {"Al": {"4": 11, "5": 14, "6": 3}, "Hf": {"5": 1, "6": 5, "7": 7, "8": 1}, "O": {"3": 56, "4": 14}}, "structure_before_relaxing_made_from_the_r2scan_host": {"lattice_angstrom": [[10.934, -0.14, -0.253], [-0.141, 10.723, 0.307], [-0.256, 0.307, 10.741]], "positions_angstrom": {"Al1": [0.9, 2.64, 5.91], "Al2": [6.84, 1.38, 4.79], "Al3": [3.0, 7.56, 7.32], "Al4": [10.13, 5.94, 3.9], "Al5": [8.46, 6.09, 8.1], "Al6": [3.9, 10.09, 0.85], "Al7": [1.89, 6.0, 2.63], "Al8": [7.35, 5.9, 5.12], "Al9": [3.39, 3.3, 1.44], "Al10": [8.33, 7.01, 1.86], "Al11": [2.04, 9.38, 3.43], "Al12": [5.08, 3.22, 9.23], "Al13": [4.95, 5.26, 10.71], "Al14": [5.94, 6.22, 2.27], "Al15": [8.97, 0.22, 1.01], "Al16": [9.82, 8.04, 5.86], "Al17": [10.55, 1.04, 7.69], "Al18": [1.89, 9.73, 9.58], "Al19": [10.2, 8.96, 8.16], "Al20": [4.28, 7.53, 0.59], "Al21": [4.8, 0.83, 2.6], "Al22": [3.01, 4.69, 5.43], "Al23": [5.06, 3.91, 3.64], "Al24": [5.84, 6.25, 7.98], "Al25": [6.7, 0.94, -0.03], "Al26": [0.56, 5.75, 6.93], "Al27": [4.24, 2.04, 6.36], "Al28": [8.37, 3.32, 3.87], "Hf29": [4.0, 7.22, 4.4], "Hf30": [5.2, 9.39, 6.72], "Hf31": [0.33, 3.38, 2.32], "Hf32": [2.12, 2.41, 9.11], "Hf33": [7.44, 0.82, 7.65], "Hf34": [1.56, 6.05, 10.22], "Hf35": [10.25, 0.5, 3.95], "Hf36": [8.27, 3.82, 0.59], "Hf37": [6.69, 8.68, 10.14], "Hf38": [0.94, 0.61, 0.81], "Hf39": [10.09, 3.58, 8.93], "Hf40": [7.44, 9.19, 4.22], "Hf41": [1.86, 10.45, 6.56], "O42": [3.47, 10.21, 2.67], "O43": [1.66, 6.58, 8.1], "O44": [9.22, 10.41, 8.23], "O45": [0.13, 1.85, 9.86], "O46": [1.21, 11.11, 8.51], "O47": [4.93, 4.64, 1.82], "O48": [6.63, 3.05, 3.89], "O49": [6.11, 0.31, 3.58], "O50": [8.25, 7.4, 5.01], "O51": [1.39, 4.44, 6.02], "O52": [7.1, 5.65, 6.84], "O53": [1.16, 10.37, 4.58], "O54": [1.91, 2.19, 1.54], "O55": [6.97, 10.4, 6.09], "O56": [7.01, 7.81, 2.64], "O57": [2.44, 1.8, 5.98], "O58": [3.19, 5.27, 3.77], "O59": [5.22, 0.73, 0.87], "O60": [6.11, 3.84, 10.69], "O61": [9.22, 3.45, 2.39], "O62": [10.06, 10.07, 0.39], "O63": [6.19, 1.78, 9.06], "O64": [8.75, 7.68, 0.3], "O65": [9.27, 7.61, 7.56], "O66": [0.29, 8.8, 9.83], "O67": [1.02, 6.71, 1.07], "O68": [3.43, 6.35, 10.47], "O69": [-0.01, 1.0, 6.14], "O70": [8.74, 4.92, 4.53], "O71": [2.76, 9.15, 8.17], "O72": [6.19, 1.91, 6.39], "O73": [0.29, 9.06, 6.97], "O74": [4.41, 7.23, 2.35], "O75": [7.53, 10.19, 0.2], "O76": [0.53, 2.8, 7.7], "O77": [6.3, 9.81, 8.47], "O78": [2.5, 0.6, 10.35], "O79": [4.18, 0.24, 6.24], "O80": [8.42, 4.79, 9.39], "O81": [3.49, 6.19, 6.14], "O82": [5.21, 9.02, 0.2], "O83": [3.61, 3.36, 10.44], "O84": [7.11, 7.07, 8.9], "O85": [5.04, 4.98, 8.83], "O86": [10.49, 1.15, 1.88], "O87": [10.36, 3.62, 0.23], "O88": [-0.1, 6.77, 5.61], "O89": [3.15, 8.67, 5.77], "O90": [0.32, 2.59, 4.22], "O91": [8.98, 2.14, 7.96], "O92": [8.61, 1.71, 4.59], "O93": [10.08, 5.15, 7.61], "O94": [7.62, 5.42, 1.79], "O95": [0.99, 9.52, 2.05], "O96": [8.11, 1.76, 0.65], "O97": [5.64, 8.34, 5.02], "O98": [4.2, 2.47, 2.83], "O99": [4.32, 3.54, 5.32], "O100": [2.15, 4.62, 1.44], "O101": [9.31, 9.54, 5.07], "O102": [4.77, 7.62, 7.74], "O103": [9.88, 7.18, 2.62], "O104": [5.92, 6.62, 0.36], "O105": [5.86, 5.68, 4.08], "O106": [2.15, 7.62, 3.52], "O107": [1.23, 4.25, 9.55], "O108": [3.85, 2.57, 8.04], "O109": [8.52, 10.3, 2.91], "O110": [0.46, 5.19, 3.32], "O111": [2.63, 8.92, 11.02], "W112": [10.69, 8.16, 0.79]}}, "gap_in_hse06_ev": 5.54, "gap_in_r2scan_ev": 4.41, "levels": [{"charges": "+2/+1", "above_valence_edge_in_hse06_ev": 2.02, "below_conduction_edge_in_hse06_ev": 3.52, "above_valence_edge_in_r2scan_ev": 1.4}, {"charges": "+1/0", "above_valence_edge_in_hse06_ev": 3.24, "below_conduction_edge_in_hse06_ev": 2.3, "above_valence_edge_in_r2scan_ev": 2.5}, {"charges": "0/−1", "above_valence_edge_in_hse06_ev": 4.38, "below_conduction_edge_in_hse06_ev": 1.16, "above_valence_edge_in_r2scan_ev": 3.53}], "vertical_levels": [{"from_charge": "+2", "to_charge": "+1", "above_valence_edge_in_hse06_ev": 3.18, "below_conduction_edge_in_hse06_ev": 2.35}, {"from_charge": "+1", "to_charge": "+2", "above_valence_edge_in_hse06_ev": 0.89, "below_conduction_edge_in_hse06_ev": 4.64}, {"from_charge": "+1", "to_charge": "0", "above_valence_edge_in_hse06_ev": 4.64, "below_conduction_edge_in_hse06_ev": 0.9}, {"from_charge": "0", "to_charge": "+1", "above_valence_edge_in_hse06_ev": 1.91, "below_conduction_edge_in_hse06_ev": 3.63}, {"from_charge": "0", "to_charge": "−1", "above_valence_edge_in_hse06_ev": 5.45, "below_conduction_edge_in_hse06_ev": 0.08}, {"from_charge": "−1", "to_charge": "0", "above_valence_edge_in_hse06_ev": 3.24, "below_conduction_edge_in_hse06_ev": 2.29}], "u_by_charge_in_hse06_ev": {"+1": 1.22, "0": 1.14}, "states_in_hse06": [{"charge": "+2", "unpaired_electrons": 0, "lowest_of_the_charges_tried_at_fermi_levels": "below 2.02 eV", "formation_energy_in_r2scan_ev": 2.21, "correction_included_in_hse06_ev": 0.38, "bonds_of_the_added_W": "O at 1.82, O at 1.86, O at 1.89, O at 1.90, O at 2.01, O at 2.03 Å", "unpaired_electrons_tried_in_either_method": [0], "starts": {"HSE06": 1, "r²SCAN": 8}, "largest_force_ev_per_angstrom": 0.034, "relaxed_positions_of_atoms_that_moved_over_0.15_angstrom": {"Al4": [10.01, 6.04, 3.96], "Al7": [1.93, 5.88, 2.9], "Al22": [3.09, 4.65, 5.55], "O42": [3.32, 10.24, 2.62], "O50": [8.47, 7.27, 4.77], "O66": [0.18, 9.03, 9.9], "O67": [0.54, 6.76, 0.62], "O95": [0.91, 9.3, 2.0], "O97": [5.76, 8.22, 5.09], "O100": [2.08, 4.77, 1.49], "O103": [9.95, 7.34, 2.46], "O110": [0.32, 5.28, 3.3]}}, {"charge": "+1", "unpaired_electrons": 1, "carriers": "on or beside the defect", "lowest_of_the_charges_tried_at_fermi_levels": "above 2.02 eV and below 3.24 eV", "formation_energy_in_r2scan_ev": 3.61, "correction_included_in_hse06_ev": 0.05, "bonds_of_the_added_W": "O at 1.82, O at 1.95, O at 1.95, O at 1.97, O at 2.08, O at 2.11 Å", "atoms_with_most_spin": [{"atom": "W112", "spin": 0.75}], "unpaired_electrons_tried_in_either_method": [1], "starts": {"HSE06": 1, "r²SCAN": 9}, "largest_force_ev_per_angstrom": 0.019, "relaxed_positions_of_atoms_that_moved_over_0.15_angstrom": {"Al7": [1.96, 5.87, 2.87], "O50": [8.38, 7.34, 4.9], "O62": [10.01, 9.97, 0.52], "O66": [0.23, 9.07, 9.88], "O67": [0.48, 6.7, 0.55], "O95": [0.98, 9.4, 1.96]}}, {"charge": "0", "unpaired_electrons": 2, "carriers": "on or beside the defect", "lowest_of_the_charges_tried_at_fermi_levels": "above 3.24 eV and below 4.38 eV", "formation_energy_in_r2scan_ev": 6.1, "bonds_of_the_added_W": "O at 1.96, O at 1.99, O at 2.00, O at 2.02, O at 2.10, O at 2.21 Å", "atoms_with_most_spin": [{"atom": "W112", "spin": 1.5}], "unpaired_electrons_tried_in_either_method": [0, 2], "starts": {"HSE06": 1, "r²SCAN": 12}, "largest_force_ev_per_angstrom": 0.015, "relaxed_positions_of_atoms_that_moved_over_0.15_angstrom": {"O95": [1.06, 9.45, 1.91]}}, {"charge": "−1", "unpaired_electrons": 3, "carriers": "on or beside the defect", "lowest_of_the_charges_tried_at_fermi_levels": "above 4.38 eV", "formation_energy_in_r2scan_ev": 9.64, "correction_included_in_hse06_ev": 0.23, "bonds_of_the_added_W": "O at 2.04, O at 2.06, O at 2.06, O at 2.08, O at 2.10, O at 2.27 Å", "atoms_with_most_spin": [{"atom": "W112", "spin": 2.08}, {"atom": "O67", "spin": 0.15, "from_the_added_atom_angstrom": 2.0, "bonds": "Al at 1.84, Hf at 2.00, W at 2.04 Å"}, {"atom": "O64", "spin": 0.15, "from_the_added_atom_angstrom": 2.1, "bonds": "Al at 1.74, Hf at 2.05, W at 2.08 Å"}, {"atom": "O66", "spin": 0.13, "from_the_added_atom_angstrom": 2.1, "bonds": "Al at 1.75, Al at 1.80, W at 2.10 Å"}], "other_minima": [{"uncorrected_energy_over_this_in_hse06_ev": 0.17, "unpaired_electrons": 1}], "unpaired_electrons_tried_in_either_method": [1, 3], "starts": {"HSE06": 2, "r²SCAN": 11}, "largest_force_ev_per_angstrom": 0.042, "relaxed_positions_of_atoms_that_moved_over_0.15_angstrom": {"O62": [9.99, 9.99, 0.5], "O66": [0.33, 9.03, 9.85], "O67": [1.17, 6.73, 1.15], "O95": [1.12, 9.43, 1.88]}}]}